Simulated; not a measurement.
{"film": "amorphous In–Ga–Zn oxide (In:Ga:Zn = 1:3:2)", "defect": "an oxygen vacancy", "method": "Plane-wave PAW DFT in VASP 6.6.1, with the potentials In_d, Ga_d_GW, Zn, O and H, at 450 eV, in a periodic amorphous cell of about 72 metal atoms, made self-consistent at the one k-point (¼, ¼, ¼). Each run begins with a rough one in PBEsol, which in a charged cell gives a BRMIX warning, as it starts from neutral atoms. Every run is a single point at a structure that r²SCAN relaxed in our DFT code, in a cell that a learned potential had quenched. A defect's structure is a minimum from a search about one site. It needn't be the lowest there, nor its charge the stable one. The cell has one defect for about 100 O, and a uniform background cancels any charge. Its O are matched to the perfect film's by the least movement, which also names any vacant site, and a distance from the defect is from the nearest of that site and its H. r²SCAN and LAK are meta-GGAs, and HSE06 is a screened hybrid. A shift is a core electron's binding energy, as XPS sees it, less its element's mean in the perfect cell. An initial-state shift has no hole, and is that of the depth of r²SCAN's 1s level, for the metals too. A shift with the hole comes from the cost in total energy of taking an electron from one atom's O 1s, In 3d, Ga 2p or Zn 2p shell and out of the cell, while the valence electrons relax, without spin, and the atoms and the other core electrons are held. That cost less the 1s level's depth is set against its mean over eight O, or two atoms of that metal, drawn at random from the perfect cell, and the difference is added to the initial-state shift. A defect's cell is aligned with the perfect one on the levels of the half of the atoms that lie furthest from the defect. The atoms described are any hydroxyl's O, the nearest metal to any H on metal and, where electrons are trapped, the nearby metal or pair of metals whose spheres gain most s electrons in r²SCAN. Beside an H, those must also match the metals that hold the electrons in our DFT code. If that leaves no O or no metal, the most changed one is added, which is that within 4 Å whose 1s level the defect moves most, up or down. In, Ga and Zn count as bonded to O within 2.65, 2.35 and 2.5 Å, and to H within 2.45, 2.2 and 2.25, and H to O within 1.3.", "film's_making": "The film is modelled by 8 cubic, periodic and stoichiometric cells of 168 atoms, with no surface and no hydrogen of their own. A learned potential cooled each from a melt, at 10 K/ps from 1,900 to 700 K, at no pressure. r²SCAN relaxed the cells to zero pressure, though a cube keeps a shear stress of about 1 GPa, and aged them: it put a vacancy (neutral, and +2) or a proton at each O, or a hydride beside each metal atom, relaxed, undid that and relaxed again, and kept any form that was over 0.04 eV lower with no O–O or metal–metal bond. A wider search can still find lower ones. A sputtered or ALD film isn't made so, and its structure may differ.", "known_errors": "An initial-state shift can have the wrong sign beside a defect: in our first 450 or so defects, r²SCAN's hole added 0.4 to 1.0 eV at a hydroxyl, and took 0.3 to 1.0 eV from a metal with trapped electrons, 0.2 ± 0.1 from a hydride's metal and 0.1 ± 0.2 from an O beside a vacancy. Beside a charged defect that was alone, with no free carriers, the shifts would be roughly 0.2 eV higher for each positive charge and lower for each negative one, which can be 100% of them, and that isn't added. The few drawn atoms leave the zero of the shifts with a hole unsure by about 0.04 eV, or 8% of a shift of 0.5 eV. In five defects' cells, a cutoff of 600 eV or four k-points moved r²SCAN's shifts by at most 0.01 eV, or 2% of their mean size. Between gases, such shifts were within about 5% of those of PySCF with all electrons, though each metal had only two or three gases. No larger cell was tried, and no second code has repeated a film.", "lab_check": "Against hydroxyls' measured O 1s shifts in eight crystalline hydroxides and oxyhydroxides, r²SCAN's were 14% (0.16 eV) off on average, mostly too small, which passes our bar of 25%. LAK's and HSE06's were 12% off. In amorphous InGaZnO₄, ZnGa₂O₄ and ZnAl₂O₄, seven separations of O 1s from a metal's line, less the same in that metal's own oxide, were 92% (0.23 eV) off in r²SCAN, which misses that bar, though the sources themselves scatter by 0.1 to 0.3 eV. The shifts of metal–metal bonds in GaSe and InSe had the right sign and were 33% too small, but are too few for a test. No shift at a vacancy or a hydride was checked.", "series": "XPS shifts: oxygen vacancies in amorphous In–Ga–Zn oxide (In:Ga:Zn = 1:3:2)", "cell": {"name": "cell 5, site 98", "atoms_with_no_defect": "In12 Ga36 Zn24 O96", "side_Å": 12.89, "film's_density_g/cm³": 5.48}, "charge": "+2", "metals_about_the_vacant_site_in_the_perfect_film": "InGaZn2", "atoms_within_4_Å_of_the_defect_or_described_below,_by_their_numbers_in_this_cell,_xyz_in_Å": "the vacant site: 0.00 0.00 0.00; O 114: -1.58 0.13 0.77; Ga 20: -0.89 1.78 0.06; Zn 60: -0.01 -0.62 2.05; Zn 62: -1.82 -1.75 0.14; O 90: 1.07 1.83 1.42; In 5: 1.75 0.74 -1.89; O 79: 0.51 2.39 -1.13; O 158: 0.05 0.11 -2.81; O 152: 1.88 -0.93 2.07; O 150: -1.15 -2.35 -1.57; O 118: -0.95 -2.35 1.74; O 83: -2.02 2.24 -1.39; O 98: 3.26 0.80 -0.50; O 75: -1.44 2.89 1.38; Ga 47: -0.46 -1.59 -3.13; Zn 63: 2.52 0.85 2.48; Ga 13: -3.16 0.24 1.88; O 102: -0.48 0.53 3.63; Zn 50: 1.44 3.49 0.31; O 146: 2.80 -1.16 -2.35; In 10: -0.08 2.58 2.97", "about_this_form": ["A wider search in r²SCAN has since found a lower form at this site and charge.", "The film doesn't go back once this defect is undone, so its changes include a lasting rearrangement."], "atoms": [{"line": "O 1s of atom 114", "is": "the most changed O within 4 Å", "neighbours_(and_how_many_O_each_metal_has)": "Ga at 1.93 Å (4 O), Ga at 1.93 Å (4 O), Zn at 1.99 Å (4 O), Zn at 2.16 Å (4 O)", "from_the_defect_Å": 1.76, "in_the_perfect_film": "Ga at 1.82 Å (4 O), Zn at 1.94 Å (5 O), Ga at 1.97 Å (5 O)", "moved_from_there_Å": 1.08, "initial-state_shift_in_r²SCAN_eV": 1.05, "of_which_the_change_from_the_perfect_film_eV": 1.49, "shift_with_the_hole_eV": {"r²SCAN": 0.96, "LAK": 0.97, "HSE06": 1.02}}, {"line": "Ga 2p of atom 13", "is": "the most changed metal within 4 Å", "neighbours": "O at 1.82, 1.82, 1.84 and 1.93 Å; nearest metal Zn at 2.82 Å", "from_the_defect_Å": 3.68, "in_the_perfect_film": "O at 1.79, 1.82, 1.83 and 1.84 Å; nearest metal Zn at 2.93 Å", "moved_from_there_Å": 0.35, "initial-state_shift_in_r²SCAN_eV": 0.21, "of_which_the_change_from_the_perfect_film_eV": 0.98, "shift_with_the_hole_eV": {"r²SCAN": 0.16, "LAK": 0.19, "HSE06": 0.17}}], "other_atoms_within_4_Å": {"columns": "the atom (and its neighbours), its distance from the defect in Å, its initial-state shift in r²SCAN, and the change in that from the perfect film, in eV", "rows": ["Ga 20 (4 O, was 5 O) 1.99 0.23 0.81", "Zn 60 (4 O) 2.14 0.26 0.49", "Zn 62 (4 O, was 5 O) 2.53 0.59 0.79", "O 90 (InZn2, was InGaZn) 2.55 -0.54 0.16", "In 5 (5 O) 2.68 0.27 0.69", "O 79 (InGa2Zn) 2.69 0.36 0.84", "O 158 (In2Ga) 2.81 -0.19 0.17", "O 152 (GaZn2) 2.94 -0.62 0.09", "O 150 (InGaZn2) 3.05 0.77 0.07", "O 118 (InGaZn2) 3.07 0.00 0.18", "O 83 (Ga2Zn2) 3.32 0.13 0.21", "O 98 (In2Ga) 3.39 -0.13 0.42", "O 75 (InGaZn) 3.51 -0.59 -0.10", "Ga 47 (4 O) 3.54 0.11 0.01", "Zn 63 (4 O) 3.63 -0.70 -0.24", "O 102 (In2Zn2) 3.70 0.15 0.01", "Zn 50 (4 O) 3.79 -0.16 0.07", "O 146 (In2Ga) 3.83 -0.06 0.08", "In 10 (5 O) 3.94 0.08 0.00"]}, "initial-state_shifts_in_r²SCAN_of_the_cell's_95_O": {"mean_change_from_the_perfect_film_of_the_12_within_4_Å_eV": 0.3, "greatest_eV": {"here": 1.05, "at_the_same_sites_in_the_perfect_film": 1.03}, "number_over_+0.8_eV": {"here": 4, "at_the_same_sites_in_the_perfect_film": 2}}, "rough_addition_to_the_shifts_beside_the_defect_if_it_were_alone,_with_no_background_or_free_carriers,_as_a_point_charge_in_the_film's_calculated_static_permittivity_eV": 0.46, "mean_seconds_for_one_hole_on_16_vCPUs,_with_the_last_two_starting_from_r²SCAN's_orbitals": {"the start in PBEsol": 390, "r²SCAN": 651, "LAK": 650, "HSE06": 4147}, "run_times": ["r²SCAN ground state, with core levels and field gradients, in VASP, 2 runs (167 to 168 atoms): 504 to 654 s each on 16 vCPUs (AMD EPYC, Intel Xeon).", "single points with a core hole in r²SCAN, then LAK, then HSE06, in VASP, 2 runs (167 atoms): 4,488 to 7,194 s each on 16 vCPUs (AMD EPYC, Intel Xeon).", "LAK ground state, with core levels and field gradients, in VASP (167 atoms): 728 s on 16 vCPUs (AMD EPYC).", "HSE06 ground state, with core levels and field gradients, in VASP (167 atoms): 3,179 s on 16 vCPUs (AMD EPYC)."]}